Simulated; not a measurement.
{"material": "amorphous SiO₂/largely crystalline HfO₂ with an oxide layer of 50% Ta and 50% Zr, at 10.9×10¹⁴ cations/cm²", "family": "thinner and thicker dipole layers between amorphous silica and largely crystalline hafnia", "design": {"dopant": "Ta", "codopant": "Zr", "share": 50, "cations": 12}, "added_cations_1e14_per_cm2": {"Ta": 5.44, "Zr": 5.44}, "method": "Learned potentials made this structure. NEP89 quenched the two films, and PET-MAD relaxed them, and then, with every mass set to 25 u, melted the middle of the stack at 5000 K, held it at 3200 K for 4.5 ps, cooled it to 1400 K in 9 ps and then to 100 K, and relaxed it. r²SCAN at 500 eV (PAW, Γ point, dipole correction) then relaxed it for up to 12 steps, towards 0.12 eV/Å. Atoms tagged 0 stayed where the potentials put them, and those tagged 2 moved as one body. The undoped stacks' and crystalline oxides' values were calculated beforehand in the DFT code, with the same PAW files. A threshold shift is the vacuum step of a blank, which is the same stack with a layer of HfO₂, less this stack's. The blank's layer has as many cations as this one. What HSE06 adds to the blank is taken from a blank with eight. No cell was tested for whether bonds still join the silica to the hafnia.", "check_against_measurements": "At this dose the method failed its check. With La, Al and Y, mean shifts from the blank were 0.37 V off, where predicting no shift gives 0.29, though the three came out in the measured order. From the stack with no layer, which wasn't the check's zero, they were 0.20 V off. The measured values were interpolated or scaled from other doses, and the other elements and quantities are unchecked at this one. Measured with Ta alone, in other stacks: about +0.1 V from a cap of unknown dose (Sato et al., VLSI Symposium 2008). No measured shift was compared for Zr.", "limits": "There is no silicon channel, gate metal or fixed charge, and the layer was put at the interface by hand. The potentials have no explicit long-range electrostatics. PET-MAD's energies favour large dipoles more than r²SCAN's do, so it probably exaggerates differences between layers. The slab's free faces can set its gap. The melt's height is fixed by an assumed volume for each oxide, which the added thickness mostly repeats.", "note": "This is one small glass. Its step scatters from glass to glass by 0.6 to 1.2 V, depending on the layer, so only the mean of many is a prediction. A state's shares are as the DFT code divides it among the atoms, and another division would give other shares.", "zero_of_the_shifts": "The blank only adds HfO₂ to HfO₂, which should shift nothing, yet its vacuum step lies 0.41 ± 0.05 V from that of the stack with no layer, for an unknown cause. So the zero of these shifts is unsure by about that much, and those from the blank were mostly more negative than the measured ones. This layer's mean shift is negative from the blank and positive from the stack with no layer, so the calculation doesn't show which way it moves a threshold.", "threshold_shift_of_all_cells_V": {"mean": -0.177, "standard_error": 0.065, "cells": 128, "mean_from_the_stack_with_no_layer": 0.232}, "r2SCAN": {"vacuum_step_hafnia_less_silica_eV": -0.693, "slab_gap_eV": 3.628, "highest_filled_state_shares": {"O": 0.94, "Si": 0.0, "Hf": 0.05, "Ta": 0.01, "Zr": 0.0}, "lowest_empty_state_shares": {"O": 0.34, "Si": 0.01, "Hf": 0.03, "Ta": 0.33, "Zr": 0.28}, "threshold_shift_V": -1.152, "largest_force_left_eV_per_angstrom": 0.086, "dopants": {"Ta": {"effective_coordination_number": 5.13, "oxygen_bond_angstrom": 1.943, "share_of_its_oxygens_on_Si": 0.15, "share_of_its_oxygens_on_Hf": 0.44}, "Zr": {"effective_coordination_number": 4.83, "oxygen_bond_angstrom": 2.056, "share_of_its_oxygens_on_Si": 0.19, "share_of_its_oxygens_on_Hf": 0.46}}, "Si_O_Si_bridges": 43, "oxygens_on_one_Si": 10, "O_O_bonds": 0}, "structure_from_the_learned_potentials": {"cell_angstrom": [10.5, 10.5, 31.0], "elements": "O O Si O O O O Si Si O O Si O O O Si O O Si Si Si O O Si O O O Si O O Si Si O O O O O Si Si O O O Si Si O O Si O O Si O O O O O O O O O Si O Si Si O O O O Si Si O O Si O Hf O Hf O Hf Hf O O Hf Hf O O O O Hf O O O O O O O Hf O Hf O Hf O Hf O O Hf O O Hf O O O Hf O Hf O O O O O Hf O O O Hf O O O O Hf Hf O Hf Hf Hf O O O Hf O O O O O Hf O O Ta Ta O Zr O Zr O O O O O Zr O O Zr O O O Ta O Zr O O Ta Zr O O O O O Ta Ta O O O O O", "tags": "011101000101001110010010000011001100010010101110111010100001101011110111112211121121222211222112111112122111222222221111121112121221121222211222111111111111111111111111111111111111111", "positions_angstrom": [[2.293, 9.936, 7.276], [7.802, 0.614, 10.117], [8.787, 1.66, 10.915], [2.691, 0.356, 11.266], [10.026, 10.475, 7.481], [8.665, 7.759, 11.584], [7.614, 9.796, 6.172], [3.198, 8.731, 6.681], [0.568, 2.601, 8.749], [3.509, 2.715, 10.229], [9.346, 1.275, 5.384], [5.337, 6.477, 13.867], [1.461, 1.271, 8.756], [9.196, 4.045, 5.515], [2.338, 5.251, 15.134], [6.566, 6.034, 9.874], [9.952, 6.366, 14.461], [6.15, 9.936, 8.328], [1.002, 10.329, 8.175], [9.304, 6.412, 10.89], [3.392, 6.002, 7.557], [3.493, 7.612, 7.834], [8.16, 5.751, 9.988], [0.441, 7.893, 5.881], [5.853, 1.203, 6.366], [0.282, 7.858, 7.522], [1.754, 5.787, 7.624], [6.083, 5.442, 6.823], [6.271, 7.475, 10.604], [6.754, 9.655, 12.195], [0.398, 6.431, 8.333], [9.341, 2.633, 6.304], [0.132, 6.623, 9.924], [2.92, 5.33, 10.879], [2.081, 8.043, 5.609], [0.166, 2.857, 7.207], [4.703, 9.292, 6.199], [2.95, 4.157, 9.764], [6.062, 10.117, 6.711], [10.09, 9.16, 5.3], [4.908, 2.067, 12.185], [6.029, 2.026, 8.827], [3.942, 1.367, 11.016], [9.2, 10.286, 6.076], [0.746, 9.465, 12.253], [1.406, 3.85, 9.336], [10.349, 10.416, 13.187], [9.614, 5.577, 7.737], [7.646, 4.875, 16.456], [2.736, 6.556, 11.93], [9.84, 2.303, 9.839], [6.267, 6.156, 8.266], [4.833, 7.13, 15.304], [4.55, 5.86, 6.356], [5.024, 0.339, 10.399], [10.116, 6.56, 5.369], [7.469, 5.895, 6.05], [5.995, 3.833, 6.827], [8.076, 2.392, 7.284], [6.319, 0.562, 9.471], [5.888, 4.853, 10.791], [9.087, 5.544, 6.16], [0.125, 5.351, 13.354], [3.85, 4.76, 8.527], [7.842, 2.782, 11.614], [9.46, 0.852, 12.191], [2.588, 8.022, 11.222], [1.822, 9.464, 11.041], [6.465, 2.39, 7.309], [9.658, 5.343, 12.058], [1.074, 9.472, 9.593], [7.066, 8.107, 11.904], [3.829, 5.292, 20.005], [8.288, 0.882, 21.611], [4.698, 0.556, 23.691], [8.19, 1.818, 25.27], [9.858, 7.196, 21.612], [1.137, 6.204, 21.62], [10.063, 3.454, 20.489], [6.436, 2.969, 25.699], [0.797, 7.778, 19.394], [6.314, 8.845, 20.432], [9.936, 4.404, 24.167], [9.978, 1.982, 21.898], [4.697, 5.806, 23.685], [9.943, 0.527, 25.644], [1.187, 0.561, 23.686], [4.692, 7.065, 25.267], [0.748, 0.866, 14.179], [8.012, 7.469, 19.788], [9.946, 8.219, 25.697], [8.193, 8.534, 23.884], [4.695, 8.533, 23.878], [7.021, 10.176, 17.543], [4.695, 2.774, 20.157], [4.691, 1.818, 25.27], [6.546, 4.625, 21.696], [4.415, 6.321, 21.674], [6.486, 9.954, 22.105], [6.621, 3.375, 19.909], [3.279, 8.259, 17.604], [1.188, 1.818, 25.268], [5.072, 10.33, 19.974], [1.187, 3.285, 23.877], [1.189, 7.069, 25.264], [3.013, 10.129, 22.11], [0.044, 3.838, 13.993], [5.937, 0.436, 13.537], [6.447, 0.528, 25.641], [4.69, 3.28, 23.875], [2.939, 5.776, 25.629], [9.943, 9.656, 24.17], [8.186, 5.811, 23.686], [2.938, 4.399, 24.164], [8.187, 3.284, 23.879], [1.182, 5.809, 23.684], [2.457, 8.887, 14.783], [8.046, 10.097, 20.026], [6.404, 7.243, 21.826], [9.67, 8.683, 20.162], [2.733, 7.277, 21.899], [2.94, 8.216, 25.695], [9.811, 4.689, 22.056], [4.715, 0.938, 21.529], [1.192, 2.322, 20.09], [6.441, 5.776, 25.643], [6.393, 9.676, 14.931], [6.44, 8.218, 25.7], [4.429, 6.527, 18.532], [6.446, 9.651, 24.172], [8.198, 0.56, 23.688], [1.396, 0.722, 21.518], [8.05, 6.046, 21.516], [6.439, 4.403, 24.169], [2.959, 2.076, 21.698], [9.938, 2.97, 25.697], [2.94, 0.527, 25.637], [8.192, 7.066, 25.271], [2.939, 2.968, 25.695], [1.538, 10.46, 16.814], [6.617, 1.964, 21.493], [1.192, 8.536, 23.873], [9.937, 5.777, 25.639], [2.943, 9.652, 24.17], [6.602, 7.273, 13.234], [4.588, 3.667, 16.213], [0.285, 2.542, 15.406], [2.844, 3.52, 20.317], [0.789, 7.811, 16.524], [6.214, 3.611, 12.337], [4.184, 0.108, 16.43], [8.47, 0.81, 18.077], [9.569, 9.406, 14.261], [10.061, 9.91, 21.784], [6.08, 7.51, 17.808], [6.636, 2.238, 14.279], [0.687, 3.753, 16.72], [6.506, 3.301, 16.095], [1.442, 6.151, 12.837], [2.905, 4.652, 22.082], [5.598, 9.192, 16.614], [10.018, 9.839, 18.391], [2.973, 5.77, 17.4], [8.47, 7.584, 16.645], [1.558, 9.219, 18.248], [6.902, 2.455, 17.874], [2.735, 7.091, 15.744], [2.257, 2.245, 15.519], [2.839, 3.364, 18.374], [2.74, 0.195, 15.247], [7.631, 6.103, 18.016], [1.147, 4.799, 20.17], [8.557, 2.153, 19.761], [1.856, 10.25, 19.722], [5.832, 4.911, 13.882], [4.02, 6.616, 12.91], [2.75, 3.965, 16.599], [9.785, 7.916, 15.457], [9.35, 1.717, 16.339], [6.003, 5.099, 18.703], [4.003, 0.359, 13.81], [4.648, 7.69, 20.114], [8.42, 4.822, 19.721]]}, "structure_after_r2SCAN": {"cell_angstrom": [10.5, 10.5, 31.0], "elements": "O O Si O O O O Si Si O O Si O O O Si O O Si Si Si O O Si O O O Si O O Si Si O O O O O Si Si O O O Si Si O O Si O O Si O O O O O O O O O Si O Si Si O O O O Si Si O O Si O Hf O Hf O Hf Hf O O Hf Hf O O O O Hf O O O O O O O Hf O Hf O Hf O Hf O O Hf O O Hf O O O Hf O Hf O O O O O Hf O O O Hf O O O O Hf Hf O Hf Hf Hf O O O Hf O O O O O Hf O O Ta Ta O Zr O Zr O O O O O Zr O O Zr O O O Ta O Zr O O Ta Zr O O O O O Ta Ta O O O O O", "tags": "011101000101001110010010000011001100010010101110111010100001101011110111112211121121222211222112111112122111222222221111121112121221121222211222111111111111111111111111111111111111111", "positions_angstrom": [[2.293, 9.936, 7.276], [7.898, 0.574, 9.975], [8.81, 1.625, 10.837], [2.75, 0.32, 11.153], [10.026, 10.475, 7.481], [8.782, 7.759, 11.524], [7.614, 9.796, 6.172], [3.198, 8.731, 6.681], [0.568, 2.601, 8.749], [3.529, 2.662, 10.131], [9.346, 1.275, 5.384], [5.456, 6.514, 13.757], [1.461, 1.271, 8.756], [9.196, 4.045, 5.515], [2.479, 5.264, 14.906], [6.616, 6.062, 9.854], [10.07, 6.383, 14.373], [6.15, 9.936, 8.328], [1.002, 10.329, 8.175], [9.359, 6.389, 10.854], [3.392, 6.002, 7.557], [3.493, 7.612, 7.834], [8.203, 5.744, 9.956], [0.441, 7.893, 5.881], [5.853, 1.203, 6.366], [0.282, 7.858, 7.522], [1.754, 5.787, 7.624], [6.083, 5.442, 6.823], [6.371, 7.535, 10.525], [6.972, 9.692, 12.08], [0.398, 6.431, 8.333], [9.341, 2.633, 6.304], [0.194, 6.607, 9.917], [2.991, 5.267, 10.885], [2.081, 8.043, 5.609], [0.166, 2.857, 7.207], [4.703, 9.292, 6.199], [2.967, 4.121, 9.746], [6.062, 10.117, 6.711], [10.09, 9.16, 5.3], [4.824, 2.214, 12.188], [6.029, 2.026, 8.827], [3.976, 1.384, 11.022], [9.2, 10.286, 6.076], [0.816, 9.403, 12.154], [1.415, 3.844, 9.34], [10.447, 10.407, 13.054], [9.614, 5.577, 7.737], [7.887, 4.91, 16.204], [2.823, 6.557, 11.851], [9.841, 2.345, 9.81], [6.267, 6.156, 8.266], [4.977, 7.179, 15.182], [4.55, 5.86, 6.356], [5.175, 0.397, 10.531], [10.116, 6.56, 5.369], [7.469, 5.895, 6.05], [5.995, 3.833, 6.827], [8.076, 2.392, 7.284], [6.37, 0.565, 9.462], [5.918, 4.91, 10.773], [9.087, 5.544, 6.16], [0.22, 5.371, 13.266], [3.85, 4.76, 8.527], [7.791, 2.682, 11.516], [9.534, 0.832, 12.078], [2.7, 7.999, 11.096], [1.897, 9.424, 10.958], [6.465, 2.39, 7.309], [9.707, 5.312, 12.006], [1.091, 9.434, 9.548], [7.198, 8.139, 11.81], [4.072, 5.324, 19.719], [8.517, 0.954, 21.32], [4.91, 0.639, 23.384], [8.402, 1.901, 24.963], [10.056, 7.272, 21.361], [1.358, 6.291, 21.301], [10.278, 3.522, 20.193], [6.648, 3.052, 25.392], [1.051, 7.831, 19.209], [6.526, 8.895, 20.124], [10.148, 4.487, 23.86], [10.186, 2.072, 21.618], [4.909, 5.889, 23.378], [10.155, 0.61, 25.337], [1.398, 0.644, 23.379], [4.904, 7.148, 24.96], [0.916, 0.877, 13.946], [8.233, 7.513, 19.516], [10.157, 8.302, 25.39], [8.405, 8.617, 23.576], [4.906, 8.616, 23.571], [7.171, 10.19, 17.33], [4.903, 2.799, 19.88], [4.902, 1.901, 24.963], [6.73, 4.708, 21.392], [4.646, 6.384, 21.377], [6.673, 10.029, 21.787], [6.816, 3.414, 19.636], [3.477, 8.311, 17.344], [1.399, 1.902, 24.962], [5.29, 10.376, 19.643], [1.398, 3.368, 23.57], [1.401, 7.152, 24.956], [3.229, 10.202, 21.791], [0.202, 3.843, 13.841], [6.081, 0.455, 13.362], [6.658, 0.611, 25.334], [4.901, 3.363, 23.568], [3.151, 5.859, 25.322], [10.154, 9.739, 23.863], [8.397, 5.894, 23.379], [3.15, 4.482, 23.858], [8.399, 3.368, 23.572], [1.393, 5.892, 23.376], [2.531, 8.889, 14.531], [8.27, 10.144, 19.749], [6.63, 7.323, 21.546], [9.878, 8.723, 19.908], [2.963, 7.336, 21.598], [3.152, 8.299, 25.388], [10.027, 4.768, 21.744], [4.932, 0.98, 21.212], [1.409, 2.385, 19.818], [6.652, 5.859, 25.336], [6.514, 9.728, 14.762], [6.652, 8.301, 25.393], [4.632, 6.54, 18.242], [6.657, 9.734, 23.866], [8.41, 0.644, 23.381], [1.613, 0.803, 21.239], [8.262, 6.114, 21.238], [6.65, 4.486, 23.862], [3.177, 2.148, 21.442], [10.149, 3.053, 25.39], [3.152, 0.61, 25.33], [8.403, 7.149, 24.964], [3.151, 3.051, 25.388], [1.677, 10.487, 16.538], [6.844, 2.03, 21.193], [1.404, 8.619, 23.566], [10.148, 5.86, 25.332], [3.155, 9.735, 23.863], [6.705, 7.313, 13.123], [4.756, 3.679, 15.973], [0.464, 2.514, 15.206], [3.055, 3.567, 20.056], [0.988, 7.797, 16.372], [6.24, 3.628, 12.295], [4.311, 0.164, 16.177], [8.635, 0.819, 17.838], [9.671, 9.458, 14.155], [10.273, 9.995, 21.489], [6.289, 7.548, 17.572], [6.748, 2.28, 14.119], [0.885, 3.697, 16.538], [6.688, 3.367, 15.906], [1.492, 6.224, 12.717], [3.102, 4.727, 21.778], [5.709, 9.234, 16.447], [10.215, 9.823, 18.107], [3.142, 5.793, 17.148], [8.672, 7.641, 16.511], [1.753, 9.259, 18.003], [7.087, 2.464, 17.64], [2.868, 7.113, 15.51], [2.452, 2.26, 15.243], [3.064, 3.386, 18.123], [2.88, 0.203, 14.991], [7.833, 6.126, 17.772], [1.362, 4.864, 19.864], [8.792, 2.197, 19.47], [2.064, 10.339, 19.426], [5.954, 4.96, 13.814], [4.098, 6.643, 12.846], [2.932, 3.976, 16.361], [9.97, 7.966, 15.327], [9.514, 1.694, 16.104], [6.188, 5.094, 18.357], [4.148, 0.245, 13.536], [4.882, 7.72, 19.807], [8.614, 4.872, 19.435]]}, "run_times": ["melt and quench of 2 cells with the learned potential PET-MAD, 64 runs (183 atoms): 2,191 to 5,471 s each on 4 vCPUs (AMD EPYC, Intel Xeon).", "r²SCAN relaxation, 128 runs (183 atoms): 156 to 1,100 s each on 16 vCPUs (AMD EPYC, Intel Xeon).", "HSE06 single point, 4 runs (183 atoms): 549 to 808 s each on 16 vCPUs (AMD EPYC)."]}